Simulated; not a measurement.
{"formula": "LaPdPtGa2", "space_group": "P4/nmm", "property": "optical response and colour of a metal", "method": {"name": "r²SCAN", "program": "dft", "known_error": "In our tests on 21 metals, its reflectance near 633 nm missed the measured one by 4 percentage points in the median, but by 19 to 28 in copper, TiN and AuAl₂, and in an earlier test by 38 in VN."}, "notes": ["The spectrum is that of independent particles, without local fields or spin–orbit coupling. The free electrons' damping isn't calculated, but taken as 0.1 eV. The transitions between bands are smeared by 0.1 eV, and their lifetimes, which would smooth peaks and dips, are left out.", "A reflectance is a flat surface's at normal incidence, and the colour is that of its mirror reflection in daylight. They and ε are means over polarisations. The film is free-standing and has that mean ε, and the sunlight is AM1.5G. The sphere is far smaller than the wavelength, and a value for a range is a mean over photon energy.", "r²SCAN misplaces the f levels of La, so the transitions from or to them are unreliable.", "The lowest plasmon is taken as the first energy at which ε₁ rises through zero with an ε₂ under 2, or under 5 if that zero is sharp. The strongest peak of energy loss can lie far higher. Over 8 eV ε₁ often grazes zero, so the plasmon can be many eV wide, and another zero could have counted. Its energy hasn't been tested against measurement."], "structure": {"origin_choice": 2, "cell": {"a": 4.422, "c": 10.011}, "sites": [["La", "2c", 0.25, 0.25, 0.2532], ["Pd", "2a", 0.75, 0.25, 0], ["Pt", "2c", 0.25, 0.25, 0.6299], ["Ga", "2b", 0.75, 0.25, 0.5], ["Ga", "2c", 0.25, 0.25, 0.8784]], "relaxed_in": "r²SCAN", "starting_structure": "a calculated one from the Open Quantum Materials Database"}, "values": {"unscreened_plasma_energy_of_free_electrons_eV": 4.37, "least_unscreened_plasma_energy_over_polarisations_eV": 2.58, "polarisation_of_plasmon_and_onset": "across c", "lowest_plasmon_eV": 13.28, "interband_onset_eV": null, "reflectance_percent": {"450 nm": 45, "550 nm": 53, "633 nm": 62, "650 nm": 63}, "permittivity_at_633_nm": {"ε1": -7.0, "ε2": 13}, "interband_ε2": {"0.5 eV": 72, "0.75 eV": 57, "1 eV": 45, "1.25 eV": 26, "1.5 eV": 17, "2 eV": 12, "3 eV": 8.0, "5 eV": 6.7}, "plasmonic_quality_−ε1/ε2_at_633_nm": 0.56, "colour_CIELAB": {"L*": 78, "a*": 3, "b*": 9, "C*": 10}, "sunlight_absorbed_by_an_opaque_piece_percent": 37, "daylight_through_a_10_nm_film_percent": 36, "width_of_hyperbolic_range_eV": 0.0, "absorption_of_a_small_sphere_in_water_um2_per_um3": {"400 to 700 nm": 25, "700 to 1350 nm": 5.6}, "mean_interband_ε2_from_800_to_2500_nm": 42}, "ground_state": {"method": "r²SCAN", "program": "dft", "energy_above_hull_meV_per_atom": 0, "magnetic_order": "none"}, "notes_on_the_results": {"notes": ["The free electrons' plasma energy is 4.37 eV (5.0 across c and 2.6 along c). The plasmon is given for light polarised across c, where the crystal conducts best. That polarisation's ε₁ first rises through zero at 3.07 eV, but with an ε₂ of 8.0 that is too damped to count as a plasmon. The lowest zero that is sharp, or has little loss, is the plasmon at 13.28 eV.", "For light polarised across c, the ε₂ of the transitions between bands is already over 1 at 0.3 eV, the lowest energy that is looked at, so no onset is given. A clear window, in which it stays under 1 just above the plasmon, is looked for only where the plasmon lies under 5 eV.", "At 633 nm, by axis, ε is −5.2 + 15i across c and −11 + 8.9i along c. Depending on the polarisation, it reflects 57% across c and 71% along c, a contrast of 14 points.", "The absorption of a small sphere of it in water has no strong, clear peak between 0.5 and 5 eV, but rises to 69 μm² per μm³ by 5 eV. The sphere's plasmon needs ε₁ near −3.5 and a small ε₂.", "From 5.59 eV to 6.45 eV, ε₁ is negative for one polarisation and positive for another, and that is the widest of several such stretches. But to count as hyperbolic it has to be larger in size than ε₂ in both, and no such range is 0.05 eV wide. Within that stretch it comes nearest at 5.88 eV, where ε is 0.66 + 5.5i across c and −1.4 + 5.4i along c."]}, "run_times": {"this_property": ["r²SCAN single point with independent-particle optics (10 atoms, 294 k-points, 147-point k-mesh for the optics, 179 bands, k·p interpolation between the k-points): 1.8 min on 4 vCPUs (AMD EPYC)."]}}